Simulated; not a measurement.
{"formula": "C12H13ClN2O3", "space_group": "P2_1", "property": "spin–orbit splittings at the band edges", "method": {"name": "r²SCAN with spin–orbit coupling", "program": "dft", "known_error": "In our tests on 11 semiconductors with no atom heavier than tellurium, r²SCAN's split-off energies were typically 5% under the measured ones (in Carrier and Wei, arXiv:cond-mat/0403409), while its gaps are usually too narrow, and its spin splittings have had only one test against measurement (Sakano et al., arXiv:1205.3005)."}, "notes": ["The bands, and so the gap, were made self-consistent with spin–orbit coupling, with no atom moved.", "Coordinates of k are in the reciprocal axes of the conventional cell.", "The remaining notes are on the crystal's structure and ground state.", "In a crystal of molecules, the gap in r²SCAN+rVV10 was typically 35 to 45% narrower than by G₀W₀ in our tests."], "values": {"r²SCAN_gap_without_the_coupling_eV": 3.49, "r²SCAN_gap_with_the_coupling_eV": 3.49, "valence_top_at": "zone-boundary point k = (0.5, 0, −0.5)", "conduction_bottom_at": "near k = (0.35, 0, −0.24)", "valence_spin_splitting_meV": 0, "valence_spin_splitting_coefficient_α_eV_Å": "under 0.05", "conduction_spin_splitting_meV": 0}, "structure": {"cell": {"a": 7.399, "b": 10.75, "c": 7.53, "beta": 90.91}, "sites": [["C", "2a", 0.0273, 0, 0.3324], ["C", "2a", 0.0316, 0.8734, 0.3715], ["C", "2a", 0.1099, 0.2975, 0.6848], ["C", "2a", 0.1195, 0.5498, 0.76], ["C", "2a", 0.123, 0.9259, 0.885], ["C", "2a", 0.16, 0.4305, 0.2568], ["C", "2a", 0.2574, 0.3482, 0.7763], ["C", "2a", 0.2656, 0.4752, 0.8132], ["C", "2a", 0.2708, 0.0154, 0.938], ["C", "2a", 0.3123, 0.483, 0.3462], ["C", "2a", 0.4223, 0.9473, 0.0375], ["C", "2a", 0.4264, 0.535, 0.9043], ["H", "2a", 0.0673, 0.8773, 0.9994], ["H", "2a", 0.1055, 0.1986, 0.657], ["H", "2a", 0.1386, 0.0597, 0.3736], ["H", "2a", 0.1211, 0.6485, 0.7905], ["H", "2a", 0.1445, 0.8346, 0.4455], ["H", "2a", 0.1703, 0.8577, 0.7882], ["H", "2a", 0.2148, 0.0889, 0.0215], ["H", "2a", 0.3233, 0.06, 0.8187], ["H", "2a", 0.3674, 0.2877, 0.8178], ["H", "2a", 0.3668, 0.9013, 0.1546], ["H", "2a", 0.3793, 0.5886, 1.0187], ["H", "2a", 0.4759, 0.8729, 0.9535], ["H", "2a", 0.4825, 0.6045, 0.8139], ["O", "2a", 0.0223, 0.497, 0.1994], ["O", "2a", 0.3388, 0.2784, 0.3211], ["O", "2a", 0.4296, 0.8829, 0.5388], ["N", "2a", 0.1758, 0.3097, 0.2407], ["N", "2a", 0.423, 0.3903, 0.3866], ["Cl", "2a", 0.3624, 0.6308, 0.3976]], "relaxed_in": "r²SCAN+rVV10", "starting_structure": "a measured one from the Crystallography Open Database"}, "ground_state": {"method": "r²SCAN+rVV10", "program": "dft", "energy_above_hull_meV_per_atom": 403, "magnetic_order": "none"}, "notes_on_the_results": {"notes": ["Without the coupling, neither edge is a threefold level that lies clear of the other bands, so no split-off energy is given.", "Spins at the valence edge: the band's two branches lie within 1 meV of each other. Near the zone-boundary point k = (0.5, 0, −0.5) they have no splitting that is linear in k, or one with a coefficient under 0.05 eV Å.", "Spins at the conduction edge: the band's two branches lie within 1 meV of each other. The edge is a valley away from the k-points at which time reversal makes them meet, so it has no linear coefficient."]}, "run_times": {"this_property": ["r²SCAN single point, 2 runs (62 atoms): 14 s (3×3×3 k-mesh) and 35 s (72 k-points) on 16 vCPUs (Intel Xeon).", "r²SCAN single point with band energies, 2 runs (62 atoms, 3×3×3 k-mesh): 17 s (bands at 6 k-points) and 55 s (bands at 58 k-points) on 16 vCPUs (Intel Xeon).", "r²SCAN+SOC single point with band energies (62 atoms, 3×3×3 k-mesh, with a search for the band edges over many further k-points): 2.0 min on 16 vCPUs (AMD EPYC).", "Together these used 65 vCPU-minutes."]}}